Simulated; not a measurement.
{"title": "In in place of Ga, by its depth in GaN(10-10)", "sort": "surface segregation", "process": "epitaxy on GaN from the vapour, or its doping, pretreatment or contamination", "equation": "In (deep) + Ga (shallow) → In (shallow) + Ga (deep)", "surface": "GaN(10-10): the unreconstructed m-plane. It is clean.", "series": [{"series": "surface segregation, as the dopant changes (its sublattice: cation sites; crystal: GaN; face: (10-10); cover: none)", "what_changes": "the dopant", "here": "In"}, {"series": "surface segregation, as the face changes (dopant: In; its sublattice: cation sites; crystal: GaN; cover: none)", "what_changes": "the face", "here": "(10-10)"}, {"series": "surface segregation, as the crystal changes (dopant: In; its sublattice: cation sites; face: (10-10); cover: none)", "what_changes": "the crystal", "here": "GaN"}, {"series": "surface segregation, as the strain changes (dopant: In; its sublattice: cation sites; crystal: GaN; face: (10-10); cover: none)", "what_changes": "the strain", "here": "none"}], "method": {"slab": "The slab has 10 atomic layers, and was built at the bulk's r²SCAN+rVV10 lattice constants. Its lowest two layers are held, as is the underside's ending of H. The top's reconstruction and cover were chosen, and weren't tested against others. The dopant was relaxed from the lattice's sites. No other form, such as an interstitial, was searched for. For this record DFT relaxed all but the 48 held atoms of the slab's 176 (Ga₇₉InN₈₀H₁₆), in a periodic cell of 12.71 by 10.35 Å at 90° (1.32 nm²) that is 25 Å high.", "dft": "Plane-wave PAW DFT in our DFT code, with a cutoff of 510 eV (around which the plane waves fade out), a 2×2 mesh of k-points shifted from Γ by 0.5 and 0.5 of a step, Gaussian smearing of 0.02 eV and a dipole correction. Structures were converged on r²SCAN+rVV10's own forces, to 0.03 eV/Å unless a doubt says otherwise, by our optimiser, in which a learned potential only chooses the next point. Each energy is then a single point with a search for lower electronic states, magnetic ones included. The values in HSE06-D3(BJ), rev-vdW-DF2, RPBE and ωB97M-V are such single points on r²SCAN+rVV10's structures, and not those methods' own minima or saddles. RPBE has no dispersion term, so can put a state that dispersion binds, as it does a large adsorbed molecule, far too high.", "search": "Each slab was relaxed by DFT from the built lattice, with no search for rebuilt forms, so a lower form may exist."}, "known_errors": ["This sort of step missed our check against measurements. Against 6 measured segregation enthalpies on Si(001) and Ge(001), r²SCAN+rVV10 was off by 0.29 eV on average (53% of their mean size), and too low in 4. On the same structures the error was 0.30 eV (53%) in HSE06-D3(BJ), 0.26 eV (47%) in rev-vdW-DF2, 0.28 eV (51%) in RPBE. Of 9 differences over 0.3 eV between those cases, r²SCAN+rVV10 had the right sign in 8, and was off by 0.39 eV (72%) on average. The references are all one laboratory's, from growth that may not have reached equilibrium, and no compound was checked.", "On our structures, mostly of non-metals, VASP's single points repeated 133 of r²SCAN+rVV10's barriers to 0.008 eV on average (1% of their mean size), and 159 reaction energies to 0.012 eV (1%). A finer k-mesh moved such values by under 0.01 eV on average (under 1%), and by 0.17 eV at most.", "Segregation energies can depend more on the k-mesh than that average, where the dopant gives a carrier. A dopant can also give its carrier to the surface's own states, and its energy then needn't have levelled off by the deep reference's layer.", "Energies are electronic ones, extrapolated to no smearing, with no zero-point, thermal or entropy terms and no spin–orbit coupling. They hold for this slab and coverage, and the slab's size wasn't varied for this case."], "values": [{"quantity": "segregation energy to the top atomic layer", "definition": "The neutral slab's energy with the In atom there, less that with it in the sixth atomic layer, so it's negative where the shallower site is favoured. There is one In atom to 132 Å² of the face, so neither state is the dilute bulk's.", "eV": {"r²SCAN+rVV10": -0.28, "HSE06-D3(BJ)": -0.21, "rev-vdW-DF2": -0.31, "RPBE": -0.33, "ωB97M-V": -0.18}, "agreement": "The slab's 4 methods with dispersion agree on the sign, and span 0.13 eV, or 46% of r²SCAN+rVV10's value. RPBE, without dispersion, has the same sign as r²SCAN+rVV10."}, {"quantity": "segregation energy to the second atomic layer", "definition": "As for the value before, at this site.", "eV": {"r²SCAN+rVV10": 0.03, "HSE06-D3(BJ)": 0.05, "rev-vdW-DF2": 0.02, "RPBE": -0.01, "ωB97M-V": 0.06}, "agreement": "The slab's 4 methods with dispersion agree on the sign, and span 0.04 eV."}, {"quantity": "segregation energy to the third atomic layer", "definition": "As for the value before, at this site.", "eV": {"r²SCAN+rVV10": -0.13, "HSE06-D3(BJ)": -0.11, "rev-vdW-DF2": -0.13, "RPBE": -0.12, "ωB97M-V": -0.11}, "agreement": "The slab's 4 methods with dispersion agree on the sign, and span 0.02 eV, or 15% of r²SCAN+rVV10's value. RPBE, without dispersion, has the same sign as r²SCAN+rVV10."}, {"quantity": "segregation energy to the fourth atomic layer", "definition": "As for the value before, at this site.", "eV": {"r²SCAN+rVV10": -0.01, "HSE06-D3(BJ)": 0.0, "rev-vdW-DF2": -0.01, "RPBE": -0.01, "ωB97M-V": -0.01}, "agreement": "The slab's 4 methods with dispersion span 0.01 eV."}], "states": {"about": "All of these are r²SCAN+rVV10's, unless a key names another method. An atom's number is its place in the cell, and a bonded neighbour is any atom within about 1.3 times the sum of the covalent radii, which at a saddle can be a mere contact. A slab's gap and edges are those of the whole thin slab at its k-points, surface states and underside included, so they aren't the material's own. Those points omit Γ, so they can overstate even the slab's gap, and serve only to compare states. The dipole is the whole cell's, and is positive where its positive end is on top.", "each": [{"state": "In in the top atomic layer", "formula": "Ga₇₉InN₈₀H₁₆", "forms_relaxed_by_dft": 1, "bonded_neighbours_Å": {"In2": "N6 2.03, N22 2.10, N23 2.10"}, "bader_charges_e": {"In2": 1.48}, "gap_eV": {"r²SCAN+rVV10": 2.26, "HSE06-D3(BJ)": 3.04}, "band_edges_from_the_vacuum_eV": {"r²SCAN+rVV10": {"highest_filled": -5.88, "lowest_empty": -3.62}, "HSE06-D3(BJ)": {"highest_filled": -6.26, "lowest_empty": -3.23}}, "dipole_e_Å": 0.22, "positions_Å": "In2 4.77 2.69 19.46; N6 4.77 4.72 19.51; N22 3.09 1.88 18.48; N23 6.44 1.88 18.48"}, {"state": "In in the second atomic layer", "formula": "Ga₇₉InN₈₀H₁₆", "forms_relaxed_by_dft": 1, "bonded_neighbours_Å": {"In18": "N13 2.06, N14 2.06, N22 2.11, N46 2.22"}, "bader_charges_e": {"In18": 1.58}, "gap_eV": {"r²SCAN+rVV10": 2.63, "HSE06-D3(BJ)": 3.46}, "band_edges_from_the_vacuum_eV": {"r²SCAN+rVV10": {"highest_filled": -6.01, "lowest_empty": -3.38}, "HSE06-D3(BJ)": {"highest_filled": -6.42, "lowest_empty": -2.95}}, "dipole_e_Å": 0.08, "positions_Å": "N13 1.44 -0.74 19.59; N14 4.92 -0.74 19.59; In18 3.18 -0.04 18.73; N22 3.18 2.06 18.53; N46 3.18 -0.67 16.61"}, {"state": "In in the third atomic layer", "formula": "Ga₇₉InN₈₀H₁₆", "forms_relaxed_by_dft": 1, "bonded_neighbours_Å": {"In34": "N53 2.10, N54 2.10, N38 2.11, N22 2.20"}, "bader_charges_e": {"In34": 1.55}, "gap_eV": {"r²SCAN+rVV10": 2.66, "HSE06-D3(BJ)": 3.49}, "band_edges_from_the_vacuum_eV": {"r²SCAN+rVV10": {"highest_filled": -5.96, "lowest_empty": -3.29}, "HSE06-D3(BJ)": {"highest_filled": -6.35, "lowest_empty": -2.87}}, "dipole_e_Å": 0.16, "positions_Å": "N22 3.18 1.87 18.76; In34 3.18 2.57 16.68; N38 3.18 4.68 16.68; N53 1.47 1.88 15.68; N54 4.89 1.88 15.68"}, {"state": "In in the fourth atomic layer", "formula": "Ga₇₉InN₈₀H₁₆", "forms_relaxed_by_dft": 1, "bonded_neighbours_Å": {"In50": "N46 2.09, N47 2.09, N54 2.12, N78 2.12"}, "bader_charges_e": {"In50": 1.58}, "gap_eV": {"r²SCAN+rVV10": 2.67, "HSE06-D3(BJ)": 3.5}, "band_edges_from_the_vacuum_eV": {"r²SCAN+rVV10": {"highest_filled": -5.99, "lowest_empty": -3.32}, "HSE06-D3(BJ)": {"highest_filled": -6.4, "lowest_empty": -2.89}}, "dipole_e_Å": 0.11, "positions_Å": "N46 3.04 -0.70 16.77; N47 6.49 -0.70 16.77; In50 4.77 -0.04 15.79; N54 4.77 2.08 15.75; N78 4.77 -0.70 13.78"}, {"state": "In in the sixth atomic layer", "formula": "Ga₇₉InN₈₀H₁₆", "forms_relaxed_by_dft": 1, "bonded_neighbours_Å": {"In82": "N110 2.10, N77 2.10, N78 2.10, N86 2.11"}, "bader_charges_e": {"In82": 1.58}, "gap_eV": {"r²SCAN+rVV10": 2.68, "HSE06-D3(BJ)": 3.52}, "band_edges_from_the_vacuum_eV": {"r²SCAN+rVV10": {"highest_filled": -5.98, "lowest_empty": -3.3}, "HSE06-D3(BJ)": {"highest_filled": -6.39, "lowest_empty": -2.87}}, "dipole_e_Å": 0.12, "positions_Å": "N77 1.45 -0.71 14.01; N78 4.90 -0.71 14.01; In82 3.18 -0.02 13.02; N86 3.18 2.09 13.00; N110 3.18 -0.70 11.03"}]}, "run_times": ["r²SCAN+rVV10 relaxation in our DFT code, with the learned potential PET-MAD choosing the steps, 5 runs (176 atoms): 155 to 194 s each on 16 vCPUs (AMD EPYC).", "r²SCAN+rVV10 single point in our DFT code, with a search for lower electronic states, 5 runs (176 atoms): 224 to 286 s each on 16 vCPUs (AMD EPYC).", "rev-vdW-DF2 single point in our DFT code, with a search for lower electronic states, 5 runs (176 atoms): 129 to 219 s each on 16 vCPUs (AMD EPYC).", "RPBE single point in our DFT code, with a search for lower electronic states, 5 runs (176 atoms): 133 to 165 s each on 16 vCPUs (AMD EPYC).", "HSE06-D3(BJ) single point in our DFT code, with a search for lower electronic states, 3 runs (176 atoms): 32 to 35 s each on one H200.", "ωB97M-V single point in our DFT code, with a search for lower electronic states, 5 runs (176 atoms): 82 to 88 s each on one H200.", "HSE06-D3(BJ) single point in our DFT code, with a search for lower electronic states, 2 runs (176 atoms): 32 to 35 s each on one H100."]}